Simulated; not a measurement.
{"series": "infrared bands: on several surfaces: Hf(NEtMe)₄ swaps NEtMe for the hydrogen of X–H", "what_changes": "the surface", "about": "These values are gathered from the members' own records, and the series may have further members that aren't given here. A pair of members is compared in the methods that have both. The methods disagree on it if two put it in opposite orders, each by more than any stated margin, and it's otherwise too close to tell if one is within that margin. Signs are counted likewise. A percentage is null where the mean size is within the margin. Agreement between methods doesn't show that they're right.", "quantities": [{"quantity": "the harmonic wavenumber of the mean C–H stretch of CH₃ on C, after the step, in cm⁻¹", "methods_and_checks": ["Plane-wave PAW DFT on slabs in VASP 6.6.1, with each method's force constants at its own minimum, for the atoms around the named group alone. In the quantity's name, M stands for an added group's central atom, A for one of the face's own atoms other than C, N, O or a chalcogen, and Hal for a halogen. A mean is over r²SCAN+rVV10's modes of that motion, by our code's assignment, whatever their phase or intensity, so neither it nor a highest mode need be where a member's band peaks. The other methods' modes are matched to those. Anharmonicity, which these values lack, lowers a stretch of H by about 4%, or more if it's hydrogen-bonded. Against 31 measured bands of groups on semiconductors, r²SCAN+rVV10's wavenumbers (with anharmonicity for stretches of H, and otherwise harmonic) are a median 0.6% off, or 12 cm⁻¹, with 12 too high. 30 are within 6%, and the worst is 7% off. Of 23 differences of 20 cm⁻¹ or more between like bands, 23 have the right sign, and their median error is 30%. That passed our marks, which were a median of 2.5%, nine in ten within 6%, four signs in five, and differences to 50%."], "members": [{"member": "Ge(100)-(2×1), with one H on each dimer atom", "r²SCAN+rVV10": 3074.0, "rev-vdW-DF2": 2990.0, "PBEsol": 3005.0}, {"member": "Si(100)-(2×1), with one H on each dimer atom", "r²SCAN+rVV10": 3072.0, "rev-vdW-DF2": 2989.0, "PBEsol": 3004.0}], "agreement": {"margin": 10.0, "all methods": {"on_each_member's_sign": {"agree": 2, "disagree": 0}, "on_each_pair's_order": {"agree": 0, "disagree": 0, "too_close_to_tell": 1}}, "rev-vdW-DF2 against r²SCAN+rVV10": {"on_each_member's_sign": {"agree": 2, "disagree": 0}, "on_each_pair's_order": {"agree": 0, "disagree": 0, "too_close_to_tell": 1}, "mean_difference": -83.5, "mean_absolute_difference_as_percent_of_the_mean_size": 2.7, "mean_absolute_difference_in_changes_between_members_as_percent_of_their_mean_size": null}, "PBEsol against r²SCAN+rVV10": {"on_each_member's_sign": {"agree": 2, "disagree": 0}, "on_each_pair's_order": {"agree": 0, "disagree": 0, "too_close_to_tell": 1}, "mean_difference": -68.5, "mean_absolute_difference_as_percent_of_the_mean_size": 2.2, "mean_absolute_difference_in_changes_between_members_as_percent_of_their_mean_size": null}}}, {"quantity": "the harmonic wavenumber of the mean C–H stretch of CH₂ on C and N, after the step, in cm⁻¹", "methods_and_checks": ["Plane-wave PAW DFT on slabs in VASP 6.6.1, with each method's force constants at its own minimum, for the atoms around the named group alone. In the quantity's name, M stands for an added group's central atom, A for one of the face's own atoms other than C, N, O or a chalcogen, and Hal for a halogen. A mean is over r²SCAN+rVV10's modes of that motion, by our code's assignment, whatever their phase or intensity, so neither it nor a highest mode need be where a member's band peaks. The other methods' modes are matched to those. Anharmonicity, which these values lack, lowers a stretch of H by about 4%, or more if it's hydrogen-bonded. Against 31 measured bands of groups on semiconductors, r²SCAN+rVV10's wavenumbers (with anharmonicity for stretches of H, and otherwise harmonic) are a median 0.6% off, or 12 cm⁻¹, with 12 too high. 30 are within 6%, and the worst is 7% off. Of 23 differences of 20 cm⁻¹ or more between like bands, 23 have the right sign, and their median error is 30%. That passed our marks, which were a median of 2.5%, nine in ten within 6%, four signs in five, and differences to 50%."], "members": [{"member": "Ge(100)-(2×1), with one H on each dimer atom", "r²SCAN+rVV10": 2938.0, "rev-vdW-DF2": 2857.0, "PBEsol": 2865.0}, {"member": "Si(100)-(2×1), with one H on each dimer atom", "r²SCAN+rVV10": 2953.0, "rev-vdW-DF2": 2869.0, "PBEsol": 2886.0}], "agreement": {"margin": 10.0, "all methods": {"on_each_member's_sign": {"agree": 2, "disagree": 0}, "on_each_pair's_order": {"agree": 1, "disagree": 0}}, "rev-vdW-DF2 against r²SCAN+rVV10": {"on_each_member's_sign": {"agree": 2, "disagree": 0}, "on_each_pair's_order": {"agree": 1, "disagree": 0}, "mean_difference": -82.5, "mean_absolute_difference_as_percent_of_the_mean_size": 2.8, "mean_absolute_difference_in_changes_between_members_as_percent_of_their_mean_size": 20.0}, "PBEsol against r²SCAN+rVV10": {"on_each_member's_sign": {"agree": 2, "disagree": 0}, "on_each_pair's_order": {"agree": 1, "disagree": 0}, "mean_difference": -70.0, "mean_absolute_difference_as_percent_of_the_mean_size": 2.4, "mean_absolute_difference_in_changes_between_members_as_percent_of_their_mean_size": 40.0}}}, {"quantity": "the harmonic wavenumber of the mean C–H stretch of CH₃ on N, after the step, in cm⁻¹", "methods_and_checks": ["Plane-wave PAW DFT on slabs in VASP 6.6.1, with each method's force constants at its own minimum, for the atoms around the named group alone. In the quantity's name, M stands for an added group's central atom, A for one of the face's own atoms other than C, N, O or a chalcogen, and Hal for a halogen. A mean is over r²SCAN+rVV10's modes of that motion, by our code's assignment, whatever their phase or intensity, so neither it nor a highest mode need be where a member's band peaks. The other methods' modes are matched to those. Anharmonicity, which these values lack, lowers a stretch of H by about 4%, or more if it's hydrogen-bonded. Against 31 measured bands of groups on semiconductors, r²SCAN+rVV10's wavenumbers (with anharmonicity for stretches of H, and otherwise harmonic) are a median 0.6% off, or 12 cm⁻¹, with 12 too high. 30 are within 6%, and the worst is 7% off. Of 23 differences of 20 cm⁻¹ or more between like bands, 23 have the right sign, and their median error is 30%. That passed our marks, which were a median of 2.5%, nine in ten within 6%, four signs in five, and differences to 50%."], "members": [{"member": "Ge(100)-(2×1), with one H on each dimer atom", "r²SCAN+rVV10": 3012.0, "rev-vdW-DF2": 2928.0, "PBEsol": 2935.0}, {"member": "Si(100)-(2×1), with one H on each dimer atom", "r²SCAN+rVV10": 3022.0, "rev-vdW-DF2": 2937.0, "PBEsol": 2951.0}], "agreement": {"margin": 10.0, "all methods": {"on_each_member's_sign": {"agree": 2, "disagree": 0}, "on_each_pair's_order": {"agree": 0, "disagree": 0, "too_close_to_tell": 1}}, "rev-vdW-DF2 against r²SCAN+rVV10": {"on_each_member's_sign": {"agree": 2, "disagree": 0}, "on_each_pair's_order": {"agree": 0, "disagree": 0, "too_close_to_tell": 1}, "mean_difference": -84.5, "mean_absolute_difference_as_percent_of_the_mean_size": 2.8, "mean_absolute_difference_in_changes_between_members_as_percent_of_their_mean_size": null}, "PBEsol against r²SCAN+rVV10": {"on_each_member's_sign": {"agree": 2, "disagree": 0}, "on_each_pair's_order": {"agree": 0, "disagree": 0, "too_close_to_tell": 1}, "mean_difference": -74.0, "mean_absolute_difference_as_percent_of_the_mean_size": 2.5, "mean_absolute_difference_in_changes_between_members_as_percent_of_their_mean_size": null}}}, {"quantity": "the harmonic wavenumber of the mean scissor of CH₂ on C and N, after the step, in cm⁻¹", "methods_and_checks": ["Plane-wave PAW DFT on slabs in VASP 6.6.1, with each method's force constants at its own minimum, for the atoms around the named group alone. In the quantity's name, M stands for an added group's central atom, A for one of the face's own atoms other than C, N, O or a chalcogen, and Hal for a halogen. A mean is over r²SCAN+rVV10's modes of that motion, by our code's assignment, whatever their phase or intensity, so neither it nor a highest mode need be where a member's band peaks. The other methods' modes are matched to those. Anharmonicity, which these values lack, lowers a stretch of H by about 4%, or more if it's hydrogen-bonded. Against 31 measured bands of groups on semiconductors, r²SCAN+rVV10's wavenumbers (with anharmonicity for stretches of H, and otherwise harmonic) are a median 0.6% off, or 12 cm⁻¹, with 12 too high. 30 are within 6%, and the worst is 7% off. Of 23 differences of 20 cm⁻¹ or more between like bands, 23 have the right sign, and their median error is 30%. That passed our marks, which were a median of 2.5%, nine in ten within 6%, four signs in five, and differences to 50%."], "members": [{"member": "Ge(100)-(2×1), with one H on each dimer atom", "r²SCAN+rVV10": 1460.0, "rev-vdW-DF2": 1417.0, "PBEsol": 1393.0}, {"member": "Si(100)-(2×1), with one H on each dimer atom", "r²SCAN+rVV10": 1458.0, "rev-vdW-DF2": 1416.0, "PBEsol": 1389.0}], "agreement": {"margin": 10.0, "all methods": {"on_each_member's_sign": {"agree": 2, "disagree": 0}, "on_each_pair's_order": {"agree": 0, "disagree": 0, "too_close_to_tell": 1}}, "rev-vdW-DF2 against r²SCAN+rVV10": {"on_each_member's_sign": {"agree": 2, "disagree": 0}, "on_each_pair's_order": {"agree": 0, "disagree": 0, "too_close_to_tell": 1}, "mean_difference": -42.5, "mean_absolute_difference_as_percent_of_the_mean_size": 2.9, "mean_absolute_difference_in_changes_between_members_as_percent_of_their_mean_size": null}, "PBEsol against r²SCAN+rVV10": {"on_each_member's_sign": {"agree": 2, "disagree": 0}, "on_each_pair's_order": {"agree": 0, "disagree": 0, "too_close_to_tell": 1}, "mean_difference": -68.0, "mean_absolute_difference_as_percent_of_the_mean_size": 4.7, "mean_absolute_difference_in_changes_between_members_as_percent_of_their_mean_size": null}}}, {"quantity": "the harmonic wavenumber of the mean umbrella of CH₃ on C, after the step, in cm⁻¹", "methods_and_checks": ["Plane-wave PAW DFT on slabs in VASP 6.6.1, with each method's force constants at its own minimum, for the atoms around the named group alone. In the quantity's name, M stands for an added group's central atom, A for one of the face's own atoms other than C, N, O or a chalcogen, and Hal for a halogen. A mean is over r²SCAN+rVV10's modes of that motion, by our code's assignment, whatever their phase or intensity, so neither it nor a highest mode need be where a member's band peaks. The other methods' modes are matched to those. Anharmonicity, which these values lack, lowers a stretch of H by about 4%, or more if it's hydrogen-bonded. Against 31 measured bands of groups on semiconductors, r²SCAN+rVV10's wavenumbers (with anharmonicity for stretches of H, and otherwise harmonic) are a median 0.6% off, or 12 cm⁻¹, with 12 too high. 30 are within 6%, and the worst is 7% off. Of 23 differences of 20 cm⁻¹ or more between like bands, 23 have the right sign, and their median error is 30%. That passed our marks, which were a median of 2.5%, nine in ten within 6%, four signs in five, and differences to 50%."], "members": [{"member": "Ge(100)-(2×1), with one H on each dimer atom", "r²SCAN+rVV10": 1381.0, "rev-vdW-DF2": 1344.0, "PBEsol": 1323.0}, {"member": "Si(100)-(2×1), with one H on each dimer atom", "r²SCAN+rVV10": 1383.0, "rev-vdW-DF2": 1347.0, "PBEsol": 1325.0}], "agreement": {"margin": 10.0, "all methods": {"on_each_member's_sign": {"agree": 2, "disagree": 0}, "on_each_pair's_order": {"agree": 0, "disagree": 0, "too_close_to_tell": 1}}, "rev-vdW-DF2 against r²SCAN+rVV10": {"on_each_member's_sign": {"agree": 2, "disagree": 0}, "on_each_pair's_order": {"agree": 0, "disagree": 0, "too_close_to_tell": 1}, "mean_difference": -36.5, "mean_absolute_difference_as_percent_of_the_mean_size": 2.6, "mean_absolute_difference_in_changes_between_members_as_percent_of_their_mean_size": null}, "PBEsol against r²SCAN+rVV10": {"on_each_member's_sign": {"agree": 2, "disagree": 0}, "on_each_pair's_order": {"agree": 0, "disagree": 0, "too_close_to_tell": 1}, "mean_difference": -58.0, "mean_absolute_difference_as_percent_of_the_mean_size": 4.2, "mean_absolute_difference_in_changes_between_members_as_percent_of_their_mean_size": null}}}, {"quantity": "the harmonic wavenumber of the mean umbrella of CH₃ on N, after the step, in cm⁻¹", "methods_and_checks": ["Plane-wave PAW DFT on slabs in VASP 6.6.1, with each method's force constants at its own minimum, for the atoms around the named group alone. In the quantity's name, M stands for an added group's central atom, A for one of the face's own atoms other than C, N, O or a chalcogen, and Hal for a halogen. A mean is over r²SCAN+rVV10's modes of that motion, by our code's assignment, whatever their phase or intensity, so neither it nor a highest mode need be where a member's band peaks. The other methods' modes are matched to those. Anharmonicity, which these values lack, lowers a stretch of H by about 4%, or more if it's hydrogen-bonded. Against 31 measured bands of groups on semiconductors, r²SCAN+rVV10's wavenumbers (with anharmonicity for stretches of H, and otherwise harmonic) are a median 0.6% off, or 12 cm⁻¹, with 12 too high. 30 are within 6%, and the worst is 7% off. Of 23 differences of 20 cm⁻¹ or more between like bands, 23 have the right sign, and their median error is 30%. That passed our marks, which were a median of 2.5%, nine in ten within 6%, four signs in five, and differences to 50%."], "members": [{"member": "Ge(100)-(2×1), with one H on each dimer atom", "r²SCAN+rVV10": 1432.0, "rev-vdW-DF2": 1396.0, "PBEsol": 1371.0}, {"member": "Si(100)-(2×1), with one H on each dimer atom", "r²SCAN+rVV10": 1440.0, "rev-vdW-DF2": 1402.0, "PBEsol": 1376.0}], "agreement": {"margin": 10.0, "all methods": {"on_each_member's_sign": {"agree": 2, "disagree": 0}, "on_each_pair's_order": {"agree": 0, "disagree": 0, "too_close_to_tell": 1}}, "rev-vdW-DF2 against r²SCAN+rVV10": {"on_each_member's_sign": {"agree": 2, "disagree": 0}, "on_each_pair's_order": {"agree": 0, "disagree": 0, "too_close_to_tell": 1}, "mean_difference": -37.0, "mean_absolute_difference_as_percent_of_the_mean_size": 2.6, "mean_absolute_difference_in_changes_between_members_as_percent_of_their_mean_size": null}, "PBEsol against r²SCAN+rVV10": {"on_each_member's_sign": {"agree": 2, "disagree": 0}, "on_each_pair's_order": {"agree": 0, "disagree": 0, "too_close_to_tell": 1}, "mean_difference": -62.5, "mean_absolute_difference_as_percent_of_the_mean_size": 4.4, "mean_absolute_difference_in_changes_between_members_as_percent_of_their_mean_size": null}}}]}